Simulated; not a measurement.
{"formula": "ZnBeO2", "space_group": "I-42d", "property": "elastic stiffness", "method": {"name": "r²SCAN, from the stresses under strains of about 1% with the atoms relaxed, at 0 K", "program": "dft", "known_error": "In our tests of r²SCAN on semiconductors and insulators without moments, the bulk modulus was typically 6% from the measured one (167 crystals), and the shear modulus 4%, mostly too high (57)."}, "notes": ["The constants are the independent ones, in Voigt's notation, with x along a and y in the plane of a and b.", "The first three moduli are a polycrystal's, as Hill's means of Reuss's and Voigt's bounds, and they give the sound speeds and the Debye temperature. The hydrostatic bulk modulus is a single crystal's, in the limit of zero pressure. The minimum conductivity is Cahill's estimate of what vibrations alone would carry in the same solid fully disordered, at high temperature, and isn't the crystal's.", "An elastically stable crystal can still have unstable vibrations.", "The remaining notes are on the crystal's structure and ground state.", "The gap in r²SCAN is typically 20 to 30% too narrow, by our tests."], "structure": {"cell": {"a": 4.256, "c": 7.915}, "sites": [["Zn", "4a", 0, 0, 0], ["Be", "4b", 0, 0, 0.5], ["O", "8d", 0.312, 0.25, 0.125]], "relaxed_in": "r²SCAN", "starting_structure": "a calculated one from the Materials Project"}, "values": {"bulk_modulus_GPa": 183, "shear_modulus_GPa": 88.5, "young_modulus_GPa": 229, "poisson_ratio": 0.29, "elastically_stable": true, "elastic_constants_GPa": {"C11": 279, "C12": 149, "C13": 148, "C33": 215, "C44": 127, "C66": 119}, "density_g_per_cm3": 4.93, "hydrostatic_bulk_modulus_GPa": 181, "bulk_modulus_bounds_GPa": [181, 185], "shear_modulus_bounds_GPa": [80.3, 96.7], "universal_anisotropy_index": 1.0, "bulk_over_shear_modulus": 2.07, "young_moduli_along_x_y_z_GPa": [165, 165, 114], "linear_compressibilities_along_x_y_z_per_TPa": [1.4, 1.4, 2.73], "longitudinal_sound_speed_km_per_s": 7.81, "transverse_sound_speed_km_per_s": 4.24, "mean_sound_speed_km_per_s": 4.73, "debye_temperature_K": 678, "minimum_lattice_thermal_conductivity_W_per_m_K": 2.1}, "ground_state": {"method": "r²SCAN", "program": "dft", "energy_above_hull_meV_per_atom": 43, "magnetic_order": "none"}, "run_times": {"this_property": ["r²SCAN relaxation in a fixed cell for the elastic constants, 4 runs (8 atoms, 245 k-points): from 10 s (5 steps) to 13 s (4 steps) on 4 vCPUs, summing to 45 s."]}}